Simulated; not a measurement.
{"formula": "Rb2AlH5", "space_group": "P4/mmm", "property": "spin–orbit splittings at the band edges", "method": {"name": "r²SCAN with spin–orbit coupling", "program": "dft", "known_error": "In our tests on 11 semiconductors with no atom heavier than tellurium, r²SCAN's split-off energies were typically 5% under the measured ones (in Carrier and Wei, arXiv:cond-mat/0403409), while its gaps are usually too narrow, and its spin splittings have had only one test against measurement (Sakano et al., arXiv:1205.3005)."}, "notes": ["The bands, and so the gap, were made self-consistent with spin–orbit coupling, with no atom moved.", "The crystal has an inversion, which with time reversal keeps every level twofold, so no band's spins are split.", "Coordinates of k are in the reciprocal axes of the conventional cell.", "The remaining notes are on the crystal's structure and ground state.", "The gap in r²SCAN is typically 20 to 30% too narrow, by our tests."], "caution": "The crystal's structure or ground state is in some doubt; see the notes after the results.", "values": {"r²SCAN_gap_without_the_coupling_eV": 2.68, "r²SCAN_gap_with_the_coupling_eV": 2.68, "valence_top_at": "Z", "conduction_bottom_at": "near k = (0, 0, 0.19)", "valence_spin_splitting_meV": 0, "valence_spin_splitting_coefficient_α_eV_Å": 0, "conduction_spin_splitting_meV": 0, "conduction_spin_splitting_coefficient_α_eV_Å": 0}, "structure": {"cell": {"a": 6.105, "c": 3.723}, "sites": [["Rb", "2e", 0, 0.5, 0.5], ["Al", "1a", 0, 0, 0], ["H", "1b", 0, 0, 0.5], ["H", "4j", 0.2007, 0.2007, 0]], "relaxed_in": "r²SCAN", "starting_structure": "a calculated one, made by putting other elements into a structure from the Materials Project or the Crystallography Open Database and relaxing it with the learned potential PET-OMat"}, "ground_state": {"method": "r²SCAN", "program": "dft", "energy_above_hull_meV_per_atom": 0, "magnetic_order": "none"}, "notes_on_the_results": {"notes": ["Without the coupling, neither edge is a threefold level that lies clear of the other bands, so no split-off energy is given.", "The remaining notes are on the crystal's structure and ground state.", "Learned potentials relaxed some other structures of this formula and put them higher, and DFT didn't calculate them, so one may still be lower."]}, "run_times": {"this_property": ["r²SCAN+SOC single point with band energies (8 atoms, 72 k-points, with a search for the band edges over many further k-points): 5 s on 16 vCPUs (AMD EPYC)."]}}